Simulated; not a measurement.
{"material": "amorphous Sr₃₈Si₃₂Al₃₀ oxide", "family": "silicate glasses and oxynitrides", "design": {"base": "Si", "second": "Al", "second_percent": 30, "third": "Sr", "third_percent": 38, "fourth": null, "fourth_percent": 0, "nitrogen": 0}, "nominal_atomic_percent": {"Al": 12.15, "O": 59.51, "Si": 12.96, "Sr": 15.38}, "method": "The learned potential PET-MAD-S 1.6 cooled 6 melts of about 100 atoms (starting temperature 3700 to 4400 K) at 81 to 97 K/ps, with its pressure corrected to DFT's, to 45% of their starting temperature, and then to 300 K in a few ps. r²SCAN+rVV10 then relaxed each glass's atoms and volume at 0 K. Springs kept the hot anions from pairing. So fast a quench leaves more disorder than a real glass has, and the composition may really crystallise or unmix. VASP then calculated the cells in r²SCAN+rVV10 at one k-point, without spin. A cell counts as relaxed if no force is over 0.15 eV/Å. A learned potential proposes how the ions follow a strain or a field, and directions in which it slides are pinned. That can leave one cell's modulus a fifth too high. The moduli are Voigt's averages, an upper bound. Neighbours are counted within 1.32 times the cation's usual distance to its three nearest anions, and their means are over the cations. The mean bond length averages each kind of bond's median. The formation energy is from the elements' crystals and molecules, whose runs had their own cutoff and k-meshes, with no correction. The electrons' responses are plain r²SCAN's. The spectrum is of independent electrons on a finer mesh, with the empty bands raised by HSE06's shift. Tauc's line is fitted where α is 30,000 to 200,000 per cm, and no gap is given where it ends well below the cells' lowest transitions. The index is at 633 nm, from ε∞ in a finite field, with that spectrum's dispersion.", "check_against_measurements": {"summary": "Against measurements on dense films and bulk glasses of oxides and oxynitrides, this method's mean error, and its root-mean-square error in a change, were: density 1% low and 5% (45 cases); Young's modulus 18% low and 21% (29 cases); index 1% high and 3% (34 cases); dielectric constant κ 3% low and 37% (76 cases); Tauc gap 13% low and 23% (31 cases, and 1 with no value). Over amorphous materials of all sorts, they were 1% high and 2% for 50 bond lengths, and 1% high and 13% for 53 coordination numbers. No formation energy or thermal conductivity was compared.", "properties": {"density": {"bar": "met", "least_change_taken_as_resolved": "12%"}, "Young's modulus": {"bar": "missed, with an error in a change of 21% (23% among films), against a bar of 11% and 64% for predicting no change", "least_change_taken_as_resolved": "26%"}, "refractive index": {"bar": "missed, with an error in a change of 4.1% among films, against a bar of 3.5% and 19% for predicting no change", "least_change_taken_as_resolved": "7%"}, "dielectric constant κ": {"bar": "missed, with an error in a change of 37% (45% among films), against a bar of 15% and 90% for predicting no change", "least_change_taken_as_resolved": "45%"}, "Tauc gap": {"bar": "missed, with an error in a change of 23%, against a bar of 9% and 39% for predicting no change", "least_change_taken_as_resolved": "26%"}, "mean bond length": {"bar": "missed, with an error in a change of 2.7% among films, against a bar of 2% and 22% for predicting no change", "least_change_taken_as_resolved": "4%"}, "mean coordination number": {"bar": "missed, with an error in a change of 13% (15% among films), against a bar of 10% and 69% for predicting no change", "least_change_taken_as_resolved": "17%"}}}, "density_g_per_cm3": {"mean": 3.498, "standard_error": 0.019, "cells": 6}, "youngs_modulus_gpa": {"mean": 71.637, "standard_error": 2.24, "cells": 6}, "refractive_index": {"mean": 1.644, "standard_error": 0.005, "cells": 4}, "static_dielectric_constant": {"mean": 8.713, "standard_error": 0.312, "cells": 4}, "tauc_gap_ev": {"mean": 5.719, "standard_error": 0.082, "cells": 4}, "mean_coordination": {"mean": 5.136, "standard_error": 0.045, "cells": 6}, "mean_bond_length_angstrom": {"mean": 2.148, "standard_error": 0.006, "cells": 6}, "formation_energy_ev_per_atom": {"mean": -3.227, "standard_error": 0.007, "cells": 6}, "reuss_lower_bound_on_youngs_modulus_gpa": 63.005, "neighbours": {"Al": {"O": {"number": 4.153, "median_distance_angstrom": 1.764}}, "O": {"Al": {"number": 0.84, "median_distance_angstrom": 1.764}, "Si": {"number": 0.876, "median_distance_angstrom": 1.633}, "Sr": {"number": 1.775, "median_distance_angstrom": 2.583}}, "Si": {"O": {"number": 4.0, "median_distance_angstrom": 1.633}}, "Sr": {"O": {"number": 6.87, "median_distance_angstrom": 2.583}}}, "spectrum": {"note": "Near and below the gap it includes the defect states that so fast a quench leaves.", "photon_energy_ev": [4.7, 5.2, 5.7, 6.2, 6.7, 7.2, 7.7, 8.2, 8.7], "epsilon_2": [0.001, 0.008, 0.03, 0.104, 0.226, 0.402, 0.678, 1.042, 1.466]}, "notes_on_the_results": {"remarks": ["HSE06's highest filled and lowest empty levels at Γ, which may be a defect's, lie 4.79, 5.17, 4.51, 4.98 eV apart in the cells. It puts the six levels on each side of the gap 1.11 eV further apart, on average, than r²SCAN does.", "Tauc's line is fitted to the cells' mean r²SCAN spectrum of independent electrons, raised by that much, where α is 30,000 to 200,000 cm⁻¹. α first reaches 10,000 cm⁻¹ at 5.95 eV and 100,000 cm⁻¹ at 7.45 eV.", "The cells' own indices are 1.634, 1.638, 1.650, 1.654, and those cells' mean density is 3.495 g/cm³."]}, "run_times": ["melt and quench on the learned potential PET-MAD-S 1.6 (with VASP's single points, to correct its pressure), 6 runs (99 to 101 atoms): 5,919 to 14,065 s each on 4 vCPUs (AMD EPYC).", "r²SCAN+rVV10 relaxation in VASP, 6 runs (99 to 101 atoms): 224 to 1,133 s each on 16 vCPUs (AMD EPYC, Intel Xeon).", "r²SCAN response to a field in VASP, 4 runs (99 to 101 atoms): 853 to 1,479 s each on 16 vCPUs (AMD EPYC, Intel Xeon).", "r²SCAN+rVV10 force constants in VASP, 4 runs (99 to 101 atoms): 476 to 714 s each on 16 vCPUs (AMD EPYC, Intel Xeon).", "r²SCAN+rVV10 elastic constants in VASP, 6 runs (99 to 101 atoms): 637 to 1,480 s each on 16 vCPUs (AMD EPYC, Intel Xeon).", "HSE06 levels in VASP, 4 runs (99 to 101 atoms): 204 to 291 s each on 16 vCPUs (AMD EPYC, Intel Xeon).", "r²SCAN optical spectrum in VASP, 4 runs (99 to 101 atoms): 618 to 727 s each on 16 vCPUs (AMD EPYC)."]}